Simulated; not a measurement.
{"formula": "MgCrV3S8", "space_group": "R3m", "property": "phonon spectrum", "method": {"name": "harmonic phonons by finite displacements in r²SCAN", "program": "Our DFT code for the forces and phonopy 4.13 for the interpolation, with our own scripts for the force constants and sums", "known_error": "In our tests of r²SCAN, 11 of 136 crystals with a measured structure had an imaginary mode, and in 7 crystals whose lowest mode was at 20i to 73i cm⁻¹, VASP's lay within 9 cm⁻¹ of it."}, "notes": ["The force constants are from frozen waves at 4 distinct wavevectors, on a superlattice that is at least 13 Å across.", "The electrons are smeared by 0.15 eV, which weakens any anomaly that comes from the Fermi surface.", "The zone's boundary is listed only where a wave doubles the cell.", "The k-points can move a metal's low modes far: in our tests a denser mesh raised one by half in one metal, and made a large imaginary one real in another.", "The dispersion's lines are in the reciprocal axes of the conventional cell, and run from Γ up to the wave that doubles the primitive cell. A point with * is interpolated, which is least sure for the lowest branches, and can make a real mode imaginary.", "A negative frequency is an imaginary one.", "Wavevectors q are in the reciprocal axes of the conventional cell.", "The remaining notes are on the crystal's structure and ground state.", "Without a U, r²SCAN can turn an insulating sulfide or selenide with moments into a metal, as r²SCAN did GaV₄S₈ in our tests, though most such metals had no gap in HSE06 either.", "r²SCAN can give a metal moments that are too large, or that the real one lacks, and can choose the wrong order."], "caution": "Some of these results are doubtful; see the notes after them.", "structure": {"cell": {"a": 6.945, "c": 17.455}, "sites": [["Mg", "3a", 0, 0, 0], ["Cr", "3a", 0, 0, 0.3707], ["V", "9b", 0.1861, 0.8139, 0.1995], ["S", "3a", 0, 0, 0.1355], ["S", "3a", 0, 0, 0.6194], ["S", "9b", 0.1621, 0.8379, 0.454], ["S", "9b", 0.1826, 0.8174, 0.9466]], "relaxed_in": "r²SCAN", "starting_structure": "a calculated one from the Materials Project"}, "values": {"has_imaginary_modes": true, "most_imaginary_frequency_cm-1": -192, "most_imaginary_at": "q = (0, 1/2, 1)", "highest_frequency_cm-1": 435, "optical_frequencies_at_gamma_cm-1": [-140, -140, 115, 115, 116, 154, 171, 171, 198, 204, 204, 216, 218, 218, 229, 229, 232, 235, 235, 252, 265, 265, 283, 283, 285, 293, 293, 298, 373, 378, 378, 389, 390, 390, 412, 423], "frequencies_at_zone_boundary_cm-1": {"q = (0, 1/2, 1)": [-192, -133, 89, 90, 107, 110, 127, 128, 159, 173, 176, 191, 193, 202, 217, 226, 227, 235, 239, 240, 242, 245, 255, 260, 260, 267, 278, 279, 287, 288, 308, 346, 366, 371, 378, 383, 395, 414, 429], "q = (0, 0, 3/2)": [-185, -185, 69, 69, 113, 116, 116, 125, 164, 171, 171, 209, 209, 211, 215, 225, 225, 235, 235, 239, 248, 248, 249, 249, 255, 262, 280, 280, 289, 289, 304, 349, 366, 372, 372, 384, 384, 429, 435], "q = (1/2, 0, 1/2)": [-161, -148, 64, 65, 112, 114, 117, 140, 157, 164, 181, 190, 198, 204, 221, 222, 224, 234, 234, 239, 240, 242, 246, 251, 263, 271, 278, 280, 290, 292, 312, 349, 368, 369, 386, 388, 400, 414, 420]}, "dispersion_cm-1": {"(ζ, 0, 0)": {"ζ = 0": [-140, -140, 0, 0, 0, 115, 115, 117, 154, 171, 171, 198, 204, 204, 216, 218, 218, 229, 229, 232, 235, 235, 252, 265, 265, 283, 283, 285, 293, 293, 298, 373, 378, 378, 389, 390, 390, 412, 423], "ζ = 3/4*": [-173, -169, 67, 82, 102, 110, 120, 128, 160, 167, 182, 200, 201, 209, 220, 226, 226, 232, 232, 234, 246, 246, 249, 257, 258, 266, 277, 280, 287, 290, 309, 352, 367, 370, 379, 386, 390, 422, 429], "ζ = 3/2": [-192, -133, 89, 90, 107, 110, 127, 128, 159, 173, 176, 191, 193, 202, 217, 226, 227, 235, 239, 240, 242, 245, 255, 260, 260, 267, 278, 279, 287, 288, 308, 346, 366, 371, 378, 383, 395, 414, 429]}, "(ζ, ζ, 0)": {"ζ = 0": [-140, -140, 0, 0, 0, 115, 115, 117, 154, 171, 171, 198, 204, 204, 216, 218, 218, 229, 229, 232, 235, 235, 252, 265, 265, 283, 283, 285, 293, 293, 298, 373, 378, 378, 389, 390, 390, 412, 423], "ζ = 1/3*": [-175, -145, 79, 100, 111, 112, 121, 125, 156, 166, 186, 192, 199, 200, 218, 223, 227, 234, 235, 238, 240, 243, 251, 255, 264, 268, 276, 281, 287, 290, 315, 345, 365, 373, 379, 386, 399, 413, 425], "ζ = 1/2": [-192, -133, 89, 90, 107, 110, 127, 128, 159, 173, 176, 191, 193, 202, 217, 226, 227, 235, 239, 240, 242, 245, 255, 260, 260, 267, 278, 279, 287, 288, 308, 346, 366, 371, 378, 383, 395, 414, 429]}, "(0, 0, ζ)": {"ζ = 0": [-140, -140, 0, 0, 0, 115, 115, 117, 154, 171, 171, 198, 204, 204, 216, 218, 218, 229, 229, 232, 235, 235, 252, 265, 265, 283, 283, 285, 293, 293, 298, 373, 378, 378, 389, 390, 390, 412, 423], "ζ = 3/4*": [-166, -166, 51, 51, 80, 115, 117, 117, 163, 172, 172, 203, 206, 206, 215, 223, 223, 229, 229, 236, 239, 239, 255, 260, 260, 275, 282, 282, 290, 290, 299, 367, 370, 375, 375, 387, 387, 425, 428], "ζ = 3/2": [-185, -185, 69, 69, 113, 116, 116, 125, 164, 171, 171, 209, 209, 211, 215, 225, 225, 235, 235, 239, 248, 248, 249, 249, 255, 262, 280, 280, 289, 289, 304, 349, 366, 372, 372, 384, 384, 429, 435]}}, "density_of_states": {"bin_width_cm-1": 25, "percent_of_modes": [0, 0, 2, 3, 8, 2, 5, 7, 8, 17, 9, 10, 3, 1, 6, 7, 4, 2], "percent_imaginary": 5.1}, "mean_frequency_cm-1": null, "zero_point_energy_meV_per_atom": null, "vibrational_entropy_J_per_K_mol_atoms": null, "isochoric_heat_capacity_J_per_K_mol_atoms": null}, "ground_state": {"method": "r²SCAN", "program": "our DFT code", "energy_above_hull_meV_per_atom": 39, "magnetic_order": "ferromagnetic", "kind_of_order_is_decided_in_this_method": false}, "notes_on_the_results": {"notes": ["The imaginary modes weren't calculated again with more k-points, although too few can make one where the bands are steep.", "There are imaginary modes at 4 of the 4 wavevectors that were calculated. The lowest calculated mode is 192i cm⁻¹ at q = (0, 1/2, 1). It has 57% of its kinetic energy on V, 27% on Cr and 16% on S. So in r²SCAN the crystal would distort at 0 K, but that functional can invent such a mode in a magnetic metal. In our test it gave a stable ferromagnet (hcp Co) a mode of about 250i cm⁻¹ in two codes, where PBEsol has a real one at 266 cm⁻¹.", "The sums over the modes don't count as values, since they need every mode to be real. With every imaginary mode, which is 5.1% of all, taken as a real one of the same size, the sums over the zone give a mean frequency of 243 cm⁻¹, a zero-point energy of 45.2 meV per atom, and at 298 K an entropy of 24.8 and a heat capacity of 22.0 J/(K·mol of atoms). The lowest gap in the spectrum runs from 140 to 153 cm⁻¹.", "The forces are those of its calculated ferromagnetic order at 0 K.", "The remaining notes are on the crystal's structure and ground state.", "The magnetic order is undecided, since the lowest states are too close to rank with confidence."]}, "run_times": {"this_property": ["Our DFT code, r²SCAN single point, 77 runs (spin-polarised): from 19 s (13 atoms, 6×6×6 k-mesh) to 2.2 min (26 atoms, 108 k-points) on 16 vCPUs (AMD EPYC), summing to 1.9 h.", "phonopy, phonon spectrum and thermal properties from given force constants (13 atoms): 2 s on 4 vCPUs (Intel Xeon).", "phonopy, phonon density of states from given force constants (13 atoms): 2 s on 4 vCPUs (Intel Xeon).", "phonopy, phonon dispersion from given force constants (13 atoms): 1 s on 4 vCPUs (Intel Xeon).", "Together these used 30 vCPU-hours."]}}